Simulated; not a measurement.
{"formula": "Tb3OsO7", "space_group": "Cmcm", "property": "electric field gradients and quadrupole couplings", "method": {"name": "r²SCAN", "program": "our DFT code", "known_error": "In our tests on 74 crystals, none a known magnet or with a U, 83 quadrupole couplings lay typically 10% from the measured ones, but small ones can be far off, and in four salts with nearly degenerate d orbitals Fe's Mössbauer splittings were mostly 1.6 to 3 times too large."}, "notes": ["The gradients are for atoms at rest. Vzz is the tensor's principal value of largest size. A coupling is the size of eQVzz/h, for the isotope's tabulated quadrupole moment Q (Stone, IAEA, INDC(NDS)-0833, 2021). A site's number counts its element's sites in the structure's order. The gradients are calculated with harder PAW data than usual, which can change the gradients at elements other than Os by about a tenth.", "Spin–orbit coupling is left out, which can move the gradients at and beside Os. In our tests it moved some heavy elements' by next to nothing, and Bi's in Bi₂Se₃ by over half.", "The gradients are those of the magnetic state, whose order, uneven filling of the orbitals or slight distortion can give a site a gradient or an asymmetry that the structure's symmetry forbids. Where it makes a site's atoms differ, the largest is given. An NQR line leaves out the hyperfine field of that order, which would split it.", "Any hyperfine field from the 4f moments of Tb is left out.", "The remaining notes are on the crystal's structure and ground state.", "Tb is calculated as trivalent, with its 4f electrons held in the core, so their moment and levels are left out. Its PAW file is pslibrary's, regenerated with an added f projector that was set by agreement with VASP.", "Tb's filled 4f level can really lie above the anions' bands, and narrow the gap greatly.", "With spin–orbit coupling a gap in r²SCAN is usually too narrow, so it needn't be nearer the real one than the gap without.", "The ground state's values with spin–orbit coupling are our DFT code's without it, plus the changes that VASP finds in r²SCAN, since our DFT code can't add it with our PAW files that hold 4f electrons in the core.", "The magnetic orders were compared without spin–orbit coupling, which is strong on Os, and can change which is lowest.", "r²SCAN can choose the wrong magnetic order, or give one to a crystal that really has none."], "caution": "Some of these results are doubtful; see the notes after them.", "structure": {"cell": {"a": 10.518, "b": 7.318, "c": 7.378}, "sites": [["Tb", "4a", 0, 0, 0], ["Tb", "8g", 0.2268, 0.2943, 0.25], ["Os", "4b", 0, 0.5, 0], ["O", "4c", 0, 0.4207, 0.25], ["O", "8g", 0.1329, 0.023, 0.25], ["O", "16h", 0.1274, 0.308, 0.5358]], "relaxed_in": "r²SCAN", "starting_structure": "a calculated one from the Materials Project"}, "values": {"sites": {"Tb1": {"Vzz_1e21_V_per_m2": null}, "Tb2": {"Vzz_1e21_V_per_m2": null}, "O1": {"Vzz_1e21_V_per_m2": 7.62, "asymmetry": 0.34, "isotope": "17O", "quadrupole_coupling_size_MHz": 4.72, "highest_NQR_line_MHz": 1.38}, "O2": {"Vzz_1e21_V_per_m2": -1.46, "asymmetry": 0.69, "isotope": "17O", "quadrupole_coupling_size_MHz": 0.903, "highest_NQR_line_MHz": 0.251}, "O3": {"Vzz_1e21_V_per_m2": 5.5, "asymmetry": 0.24, "isotope": "17O", "quadrupole_coupling_size_MHz": 3.4, "highest_NQR_line_MHz": 1.01}}}, "ground_state": {"method": "r²SCAN", "program": "our DFT code", "energy_above_hull_meV_per_atom": 0, "magnetic_order_without_4f_moments": "antiferromagnetic"}, "notes_on_the_results": {"notes": ["In 10²¹ V/m², Vzz comes out as +27.1 (asymmetry 0.87) at Tb1 and +23.7 (asymmetry 0.87) at Tb2. That isn't given as a value, since the 4f electrons are frozen as a round shell, which leaves out their own gradient.", "By Löwdin's projections, Os's d orbitals hold 5.70 electrons, and dxy + dx²−y² − (dxz + dyz)/2 − dz² is +0.03, with z along the axis of Vzz. These counts move charge from anions to cations, so they compare only between sites with like neighbours, and to about 0.03 electron. A positive imbalance makes Vzz more positive, but uneven p orbitals, which aren't counted, often outweigh it.", "Where the asymmetry is near 1, Vzz's sign and axis say little.", "The remaining notes are on the crystal's structure and ground state.", "The ground state's band edges weren't searched for again with spin–orbit coupling, so its gap with that may be too wide.", "Without a U, the gap in r²SCAN of a compound with moments on an open d shell can be several times too narrow."]}, "run_times": {"this_property": ["Our DFT code, r²SCAN single point with electric field gradients (44 atoms, 75 k-points, spin-polarised, 800 eV cutoff): 72 s on 16 vCPUs (AMD EPYC).", "Our DFT code, r²SCAN single point (44 atoms, 75 k-points, spin-polarised): 54 s on 16 vCPUs (AMD EPYC).", "Together these used 34 vCPU-minutes."]}}